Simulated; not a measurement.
{"pair": "W–Bi", "atomic_numbers": [74, 83], "series": ["Short-range repulsion between W and another atom", "Short-range repulsion between Bi and another atom"], "about": "The energy of two neutral atoms as they're pushed together, over that of the separate atoms in the same method. It sets how an ion scatters and slows in plasma etching, sputtering and implantation. Each value is that of the lowest electronic state found with the nuclei at rest. A real collision can be too fast to stay in that state, and can eject electrons, and in a solid the neighbours change the last few eV.", "method": "All-electron calculations in PySCF, spin-unrestricted, with scalar relativity (spin-free X2C), Gaussian nuclei, density fitting and no spin–orbit coupling. The basis is Dyall's uncontracted all-electron triple-zeta one, to which we added even-tempered diffuse functions, and d and f functions in its gaps. It has no counterpoise correction. Of the functionals, r²SCAN is the main one, and only ωB97M-V has a term for dispersion.", "search": "At each distance r²SCAN searched the spins and the numbers of filled σ, π, δ and φ orbitals, in the like double-zeta basis, with real orbitals and the symmetry C2v. It moved one electron at a time, tried the neighbouring distances' configurations and orbitals, and tried opposite spins on the two atoms. The other methods ranked up to twelve of its configurations within 2 eV of its lowest, in that basis. Its own lowest few and each of theirs were then run in the triple-zeta basis, where each method gives its lowest. They all start from r²SCAN's orbitals, so they can miss a state that it puts higher or lacks, as where Hartree–Fock would part the two spins further, or slide into another of the same symmetry. No solution's stability was tested, so one may be a saddle point, and too high. For each free atom, up to eight within 2 eV were run in every method. A d-block atom was also run from every high-spin filling of its s and d orbitals, and of their hybrids. Under about 100 eV, Hartree–Fock then made a like search of its own for the pair, and gives the lower of its two results. MP2 and CCSD(T) weren't run on that search's states.", "correlated_methods": "CCSD(T) is unrestricted MP2 in the triple-zeta basis, plus the difference between CCSD(T) and MP2 in the double-zeta one, without its highest empty orbitals. For the pair it's the lowest over the configurations that are lowest in r²SCAN, ωB97M-V or MP2. A run with an amplitude over 0.6 has broken down, and isn't counted, for the pair or for an atom. CCSD(T) also needs the same Hartree–Fock determinant in both bases. So under 100 eV it isn't given where a jump in the difference between their MP2 correlation energies suggests otherwise, as at about 0.2% of points. MP2 and CCSD(T) correlate the outer 41 of the 157 electrons, and are given only at distances where a gap still lies between those and the rest. In MP2 tests of four heavy pairs that freeze shallow shells, that raised the repulsion by up to 4% at 20 to 110 eV, and by up to 16% at a few eV.", "formulas": "ZBL, Kr–C and Molière aren't calculations of this pair. They're the general screened Coulomb formulas that simulators of sputtering and implantation use, with the last two on Firsov's screening length, as in SDTrimSP's manual (Mutzke et al., report IPP 2019-02).", "numerical_checks": "A sample of 89 pairs was searched again, about twice as widely. Atoms with open d shells are the hardest to search, and there is one such atom in 39 of those pairs, and two in 14. Of the sample's 1845 distances, the second search was over 0.05 eV lower at 5 (at worst by 0.08 eV, for Mg–La at 2.2 Å, or 4% of its energy of 2.11 eV), and the first at 4 (at worst by 0.12 eV, for Br–Zr at 2 Å, or 7.1% of its energy of -1.67 eV). At 24 test geometries of 12 pairs, a much finer grid, exact integrals on the same density, and dropping fewer nearly dependent functions each moved r²SCAN's repulsion by at most 0.004 eV, and at most 0.7%.", "lab_check": "This sort of pair hasn't been checked against measurements, which we have only for pairs of noble gases. Pairs of noble gases missed our check against 26 curves of 14 pairs, which were fitted to the scattering of fast beams between 1954 and 1974, and mostly come from one review (Leonas, Sov. Phys. Usp. 15, 266 (1973)). At the middles of those curves, from 0.4 to 78 eV, r²SCAN's closest approach is off by a mean 5.4% (the mark was 5%, the signed mean is +3.7% and the worst 13%), CCSD(T)'s by 5.4% and the ZBL formula's by 9.7%. In its changes between pairs, of a mean 0.61 Å, r²SCAN is off by 21% (the mark was a third), with the right sign in 219 of the 222 over 0.1 Å.", "doubts": ["All the methods lack spin–orbit coupling, which is strong in Bi and W. In rough tests of six pairs with W, Pt, Pb or Bi (smeared r²SCAN without spin, in the double-zeta basis), it raised the repulsion by 8 to 48% at 2 to 5 eV, and moved it by up to 5% near 35 eV, and by at most 0.6% over 200 eV. So the last few eV are probably too low, and the free atom's spin needn't be the real one's.", "Some of these results are doubtful; see the notes after them."], "free_atoms_in_r²SCAN": {"W": {"spin": 6, "highest_filled_level_eV": -4.3}, "Bi": {"spin": 3, "highest_filled_level_eV": -5.56}}, "energies_eV": [{"distance_Å": 0.45, "r²SCAN": 8059.5, "LDA": 8038.3, "PBE0": 8054.3, "ωB97M-V": 8058.8, "Hartree–Fock": 8071.5, "ZBL": 9317.5, "Kr–C": 7574.2, "Molière": 9751.8}, {"distance_Å": 0.5, "r²SCAN": 5592.6, "LDA": 5575.2, "PBE0": 5587.1, "ωB97M-V": 5590.3, "Hartree–Fock": 5596.1, "ZBL": 6665.1, "Kr–C": 5326.3, "Molière": 7045.7}, {"distance_Å": 0.6, "r²SCAN": 2896.1, "LDA": 2883.7, "PBE0": 2892.7, "ωB97M-V": 2894.8, "Hartree–Fock": 2899.6, "ZBL": 3595.9, "Kr–C": 2778.9, "Molière": 3793.6}, {"distance_Å": 0.7, "r²SCAN": 1617.7, "LDA": 1608.0, "PBE0": 1615.6, "ωB97M-V": 1617.1, "Hartree–Fock": 1622.8, "ZBL": 2046.0, "Kr–C": 1528.0, "Molière": 2103.5}, {"distance_Å": 0.8, "r²SCAN": 945.3, "LDA": 937.3, "PBE0": 943.9, "ωB97M-V": 945.0, "Hartree–Fock": 951.3, "ZBL": 1211.9, "Kr–C": 871.3, "Molière": 1191.0}, {"distance_Å": 0.9, "r²SCAN": 573.5, "LDA": 566.9, "PBE0": 572.5, "ωB97M-V": 573.3, "Hartree–Fock": 579.7, "ZBL": 741.6, "Kr–C": 509.7, "Molière": 685.2}, {"distance_Å": 1.0, "r²SCAN": 360.1, "LDA": 354.3, "PBE0": 359.3, "ωB97M-V": 359.8, "Hartree–Fock": 366.2, "MP2": 358.0, "CCSD(T)": 359.9, "ZBL": 466.6, "Kr–C": 303.7, "Molière": 399.1}, {"distance_Å": 1.1, "r²SCAN": 232.5, "LDA": 227.2, "PBE0": 231.8, "ωB97M-V": 232.1, "Hartree–Fock": 238.6, "MP2": 230.7, "CCSD(T)": 232.3, "ZBL": 301.0, "Kr–C": 183.5, "Molière": 234.8}, {"distance_Å": 1.2, "r²SCAN": 153.0, "LDA": 148.1, "PBE0": 152.4, "ωB97M-V": 152.6, "Hartree–Fock": 159.3, "MP2": 151.3, "CCSD(T)": 152.9, "ZBL": 198.5, "Kr–C": 112.0, "Molière": 139.3}, {"distance_Å": 1.3, "r²SCAN": 102.0, "LDA": 97.52, "PBE0": 101.5, "ωB97M-V": 101.6, "Hartree–Fock": 108.3, "MP2": 100.3, "CCSD(T)": 101.7, "ZBL": 133.5, "Kr–C": 68.96, "Molière": 83.22}, {"distance_Å": 1.4, "r²SCAN": 67.86, "LDA": 64.0, "PBE0": 67.73, "ωB97M-V": 67.75, "Hartree–Fock": 74.34, "MP2": 66.31, "CCSD(T)": 67.56, "ZBL": 91.47, "Kr–C": 42.73, "Molière": 50.01}, {"distance_Å": 1.5, "r²SCAN": 45.43, "LDA": 41.95, "PBE0": 45.37, "ωB97M-V": 45.37, "Hartree–Fock": 50.99, "MP2": 43.98, "CCSD(T)": 45.1, "ZBL": 63.67, "Kr–C": 26.63, "Molière": 30.21}, {"distance_Å": 1.6, "r²SCAN": 29.72, "LDA": 26.61, "PBE0": 29.6, "ωB97M-V": 29.55, "Hartree–Fock": 34.75, "MP2": 28.41, "CCSD(T)": 29.31, "ZBL": 44.95, "Kr–C": 16.68, "Molière": 18.33}, {"distance_Å": 1.8, "r²SCAN": 11.37, "LDA": 8.866, "PBE0": 11.33, "ωB97M-V": 11.35, "Hartree–Fock": 15.95, "MP2": 10.73, "CCSD(T)": 11.09, "ZBL": 23.21, "Kr–C": 6.615, "Molière": 6.824}, {"distance_Å": 2.0, "r²SCAN": 2.833, "LDA": 0.692, "PBE0": 2.84, "ωB97M-V": 2.95, "Hartree–Fock": 6.842, "MP2": 2.659, "CCSD(T)": 2.632, "ZBL": 12.44, "Kr–C": 2.658, "Molière": 2.573}, {"distance_Å": 2.2, "r²SCAN": -0.789, "LDA": -2.699, "PBE0": -0.762, "ωB97M-V": -0.606, "Hartree–Fock": 2.59, "MP2": -0.618, "CCSD(T)": -0.933, "ZBL": 6.85, "Kr–C": 1.079, "Molière": 0.98}, {"distance_Å": 2.4, "r²SCAN": -2.069, "LDA": -3.752, "PBE0": -2.029, "ωB97M-V": -1.87, "Hartree–Fock": 0.676, "MP2": -1.723, "CCSD(T)": -2.133, "ZBL": 3.847, "Kr–C": 0.441, "Molière": 0.376}], "closest_approach": {"about": "The turning point of a head-on collision with that energy in the centre-of-mass frame, by interpolating each method's energies.", "values": [{"energy_eV": 1, "distance_Å": {"r²SCAN": 2.078, "LDA": 1.988, "PBE0": 2.079, "ωB97M-V": 2.086, "Hartree–Fock": 2.347, "MP2": 2.077, "CCSD(T)": 2.069, "ZBL": 2.885, "Kr–C": 2.217, "Molière": 2.196}, "formulas'_errors_in_%_of_r²SCAN's_distance": {"ZBL": 38.9, "Kr–C": 6.7, "Molière": 5.7}, "of_the_methods_but_Hartree–Fock": {"spread_in_%_of_r²SCAN's_distance": 4.7, "against_ZBL": "all stop the atoms closer together"}}, {"energy_eV": 3, "distance_Å": {"r²SCAN": 1.994, "LDA": 1.924, "PBE0": 1.994, "ωB97M-V": 1.998, "Hartree–Fock": 2.173, "MP2": 1.987, "CCSD(T)": 1.986, "ZBL": 2.488, "Kr–C": 1.973, "Molière": 1.968}, "formulas'_errors_in_%_of_r²SCAN's_distance": {"ZBL": 24.8, "Kr–C": -1.0, "Molière": -1.3}, "of_the_methods_but_Hartree–Fock": {"spread_in_%_of_r²SCAN's_distance": 3.7, "against_ZBL": "all stop the atoms closer together"}}, {"energy_eV": 10, "distance_Å": {"r²SCAN": 1.823, "LDA": 1.781, "PBE0": 1.823, "ωB97M-V": 1.823, "Hartree–Fock": 1.913, "MP2": 1.813, "CCSD(T)": 1.818, "ZBL": 2.072, "Kr–C": 1.71, "Molière": 1.722}, "formulas'_errors_in_%_of_r²SCAN's_distance": {"ZBL": 13.7, "Kr–C": -6.2, "Molière": -5.5}, "of_the_methods_but_Hartree–Fock": {"spread_in_%_of_r²SCAN's_distance": 2.3, "against_ZBL": "all stop the atoms closer together"}}, {"energy_eV": 30, "distance_Å": {"r²SCAN": 1.598, "LDA": 1.575, "PBE0": 1.597, "ωB97M-V": 1.597, "Hartree–Fock": 1.638, "MP2": 1.588, "CCSD(T)": 1.595, "ZBL": 1.721, "Kr–C": 1.475, "Molière": 1.501}, "formulas'_errors_in_%_of_r²SCAN's_distance": {"ZBL": 7.7, "Kr–C": -7.7, "Molière": -6.0}, "of_the_methods_but_Hartree–Fock": {"spread_in_%_of_r²SCAN's_distance": 1.5, "against_ZBL": "all stop the atoms closer together"}}, {"energy_eV": 100, "distance_Å": {"r²SCAN": 1.305, "LDA": 1.294, "PBE0": 1.304, "ωB97M-V": 1.304, "Hartree–Fock": 1.321, "MP2": 1.301, "CCSD(T)": 1.304, "ZBL": 1.376, "Kr–C": 1.223, "Molière": 1.264}, "formulas'_errors_in_%_of_r²SCAN's_distance": {"ZBL": 5.5, "Kr–C": -6.2, "Molière": -3.1}, "of_the_methods_but_Hartree–Fock": {"spread_in_%_of_r²SCAN's_distance": 0.8, "against_ZBL": "all stop the atoms closer together"}}, {"energy_eV": 300, "distance_Å": {"r²SCAN": 1.041, "LDA": 1.037, "PBE0": 1.041, "ωB97M-V": 1.041, "Hartree–Fock": 1.046, "MP2": 1.04, "CCSD(T)": 1.041, "ZBL": 1.101, "Kr–C": 1.002, "Molière": 1.054}, "formulas'_errors_in_%_of_r²SCAN's_distance": {"ZBL": 5.7, "Kr–C": -3.7, "Molière": 1.2}, "of_the_methods_but_Hartree–Fock": {"spread_in_%_of_r²SCAN's_distance": 0.4, "against_ZBL": "all stop the atoms closer together"}}, {"energy_eV": 1000, "distance_Å": {"r²SCAN": 0.789, "LDA": 0.788, "PBE0": 0.789, "ωB97M-V": 0.789, "Hartree–Fock": 0.79, "ZBL": 0.838, "Kr–C": 0.775, "Molière": 0.831}, "formulas'_errors_in_%_of_r²SCAN's_distance": {"ZBL": 6.2, "Kr–C": -1.8, "Molière": 5.3}, "of_the_methods_but_Hartree–Fock": {"spread_in_%_of_r²SCAN's_distance": 0.2, "against_ZBL": "all stop the atoms closer together"}}, {"energy_eV": 3000, "distance_Å": {"r²SCAN": 0.594, "LDA": 0.594, "PBE0": 0.594, "ωB97M-V": 0.594, "Hartree–Fock": 0.594, "ZBL": 0.631, "Kr–C": 0.588, "Molière": 0.639}, "formulas'_errors_in_%_of_r²SCAN's_distance": {"ZBL": 6.2, "Kr–C": -1.1, "Molière": 7.6}, "of_the_methods_but_Hartree–Fock": {"spread_in_%_of_r²SCAN's_distance": 0.1, "against_ZBL": "all stop the atoms closer together"}}]}, "momentum_transfer_cross_section": {"about": "The classical scattering integral of 1 − cos θ over the impact area, at that energy in the centre-of-mass frame, by our own quadrature. A calculated curve counts only where it's positive, so the pair's attraction is left out. The nuclear stopping is the energy that the moving atom loses to one at rest, integrated over the impact area, and so is that area times half its loss in a head-on collision. It's for the elements' mean masses, and leaves out electronic stopping.", "values": [{"energy_eV": 100, "area_Å²": {"r²SCAN": 6.13, "LDA": 6.02, "PBE0": 6.13, "ωB97M-V": 6.13, "MP2": 6.08, "CCSD(T)": 6.12, "ZBL": 6.78, "Kr–C": 5.24, "Molière": 5.54}, "formulas'_errors_in_%_of_r²SCAN's_area": {"ZBL": 10.5, "Kr–C": -14.5, "Molière": -9.7}, "nuclear_stopping": {"W on Bi": {"energy_in_the_laboratory_eV": 188, "eV_Å²": {"r²SCAN": 574.0, "ZBL": 634.0}}, "Bi on W": {"energy_in_the_laboratory_eV": 214, "eV_Å²": {"r²SCAN": 653.0, "ZBL": 721.0}}}}, {"energy_eV": 300, "area_Å²": {"r²SCAN": 3.99, "LDA": 3.95, "PBE0": 3.98, "ωB97M-V": 3.98, "MP2": 3.97, "CCSD(T)": 3.99, "ZBL": 4.4, "Kr–C": 3.6, "Molière": 3.92}, "formulas'_errors_in_%_of_r²SCAN's_area": {"ZBL": 10.3, "Kr–C": -9.8, "Molière": -1.6}, "nuclear_stopping": {"W on Bi": {"energy_in_the_laboratory_eV": 564, "eV_Å²": {"r²SCAN": 1120.0, "ZBL": 1240.0}}, "Bi on W": {"energy_in_the_laboratory_eV": 641, "eV_Å²": {"r²SCAN": 1270.0, "ZBL": 1400.0}}}}, {"energy_eV": 1000, "area_Å²": {"r²SCAN": 2.33, "LDA": 2.32, "PBE0": 2.32, "ωB97M-V": 2.33, "ZBL": 2.61, "Kr–C": 2.22, "Molière": 2.52}, "formulas'_errors_in_%_of_r²SCAN's_area": {"ZBL": 12.2, "Kr–C": -4.7, "Molière": 8.1}, "nuclear_stopping": {"W on Bi": {"energy_in_the_laboratory_eV": 1880, "eV_Å²": {"r²SCAN": 2180.0, "ZBL": 2440.0}}, "Bi on W": {"energy_in_the_laboratory_eV": 2137, "eV_Å²": {"r²SCAN": 2480.0, "ZBL": 2780.0}}}}, {"energy_eV": 3000, "area_Å²": {"r²SCAN": 1.35, "LDA": 1.35, "PBE0": 1.35, "ωB97M-V": 1.35, "ZBL": 1.53, "Kr–C": 1.32, "Molière": 1.55}, "formulas'_errors_in_%_of_r²SCAN's_area": {"ZBL": 12.9, "Kr–C": -2.4, "Molière": 14.5}, "nuclear_stopping": {"W on Bi": {"energy_in_the_laboratory_eV": 5639, "eV_Å²": {"r²SCAN": 3790.0, "ZBL": 4280.0}}, "Bi on W": {"energy_in_the_laboratory_eV": 6410, "eV_Å²": {"r²SCAN": 4310.0, "ZBL": 4870.0}}}}]}, "electronic_states": {"about": "In r²SCAN. The screening is the energy as a share of the bare nuclei's repulsion. The spin is the excess of electrons with one spin over those with the other, or 2S. Where S² is well over S(S + 1), the determinant mixes several spin states, and its spin needn't be the true ground state's. Other methods' spins are given where their lowest configuration's differs. A dipole is positive if the second atom's end is. The next configuration's energy is over the lowest's, and is given only where one that was run lies within 1 eV. It has to differ in its numbers of σ, π, δ or φ electrons, or of doubly filled orbitals.", "values": [{"distance_Å": 0.45, "screening": 0.041, "electrons": "51 σ, 64 π, 32 δ, 10 φ", "S²": 1.76, "highest_filled_level_eV": -3.28, "dipole_D": -1.77, "next_configuration_eV": 0.8, "starts_tried": 18}, {"distance_Å": 0.5, "screening": 0.0316, "electrons": "53 σ, 64 π, 32 δ, 8 φ", "S²": 0.75, "highest_filled_level_eV": -3.41, "dipole_D": 0.31, "starts_tried": 10}, {"distance_Å": 0.6, "screening": 0.0196, "electrons": "53 σ, 64 π, 32 δ, 8 φ", "S²": 0.75, "highest_filled_level_eV": -4.68, "dipole_D": -1.11, "starts_tried": 7}, {"distance_Å": 0.7, "screening": 0.0128, "electrons": "53 σ, 64 π, 32 δ, 8 φ", "S²": 0.75, "highest_filled_level_eV": -4.88, "dipole_D": -0.67, "starts_tried": 5}, {"distance_Å": 0.8, "screening": 0.00855, "electrons": "53 σ, 64 π, 32 δ, 8 φ", "S²": 0.75, "highest_filled_level_eV": -4.83, "dipole_D": -0.34, "starts_tried": 7}, {"distance_Å": 0.9, "screening": 0.00584, "electrons": "53 σ, 64 π, 32 δ, 8 φ", "S²": 0.75, "highest_filled_level_eV": -4.88, "dipole_D": -0.42, "starts_tried": 7}, {"screening": 0.00407, "electrons": "53 σ, 64 π, 32 δ, 8 φ", "S²": 0.75, "highest_filled_level_eV": -5.0, "dipole_D": -0.77, "starts_tried": 9}, {"distance_Å": 1.1, "screening": 0.00289, "electrons": "53 σ, 64 π, 32 δ, 8 φ", "S²": 0.75, "highest_filled_level_eV": -5.09, "dipole_D": -1.1, "starts_tried": 10}, {"distance_Å": 1.2, "screening": 0.00208, "electrons": "53 σ, 64 π, 32 δ, 8 φ", "S²": 0.75, "highest_filled_level_eV": -5.1, "dipole_D": -1.13, "starts_tried": 31}, {"distance_Å": 1.3, "screening": 0.0015, "electrons": "54 σ, 64 π, 31 δ, 8 φ", "S²": 0.78, "highest_filled_level_eV": -4.82, "dipole_D": 0.29, "next_configuration_eV": 0.07, "starts_tried": 39}, {"distance_Å": 1.4, "screening": 0.00107, "electrons": "54 σ, 64 π, 31 δ, 8 φ", "S²": 0.82, "highest_filled_level_eV": -4.73, "dipole_D": 0.5, "next_configuration_eV": 0.93, "starts_tried": 31}, {"distance_Å": 1.5, "screening": 0.000771, "electrons": "54 σ, 64 π, 31 δ, 8 φ", "S²": 0.94, "highest_filled_level_eV": -4.1, "dipole_D": 0.77, "spin_in_other_methods": {"Hartree–Fock": 5}, "next_configuration_eV": 0.3, "starts_tried": 34}, {"distance_Å": 1.6, "screening": 0.000538, "electrons": "55 σ, 64 π, 30 δ, 8 φ", "spin": 3, "S²": 3.79, "highest_filled_level_eV": -4.57, "dipole_D": 0.11, "spin_in_other_methods": {"Hartree–Fock": 5}, "next_configuration_eV": 0.75, "starts_tried": 26}, {"distance_Å": 1.8, "screening": 0.000231, "electrons": "55 σ, 64 π, 30 δ, 8 φ", "spin": 3, "S²": 3.79, "highest_filled_level_eV": -4.73, "dipole_D": -1.24, "starts_tried": 27}, {"distance_Å": 2.0, "screening": 6.41e-05, "electrons": "55 σ, 64 π, 30 δ, 8 φ", "spin": 3, "S²": 3.85, "highest_filled_level_eV": -5.05, "dipole_D": -2.08, "starts_tried": 26}, {"distance_Å": 2.2, "screening": -1.96e-05, "electrons": "55 σ, 64 π, 30 δ, 8 φ", "spin": 3, "S²": 4.02, "highest_filled_level_eV": -4.98, "dipole_D": -2.46, "starts_tried": 27}, {"distance_Å": 2.4, "screening": -5.61e-05, "electrons": "55 σ, 64 π, 30 δ, 8 φ", "spin": 3, "S²": 4.41, "highest_filled_level_eV": -4.99, "dipole_D": -2.58, "starts_tried": 26}]}, "convergence_with_the_basis": [{"distance_Å": 0.6, "r²SCAN_eV": {"double_zeta": 2936.0, "triple_zeta": 2896.1, "quadruple_zeta": 2888.1}, "triple_over_quadruple_in_%": 0.3}, {"distance_Å": 1.0, "r²SCAN_eV": {"double_zeta": 369.7, "triple_zeta": 360.1, "quadruple_zeta": 357.0}, "triple_over_quadruple_in_%": 0.9}, {"distance_Å": 1.6, "r²SCAN_eV": {"double_zeta": 30.28, "triple_zeta": 29.72, "quadruple_zeta": 29.47}, "triple_over_quadruple_in_%": 0.9}, {"distance_Å": 2.0, "r²SCAN_eV": {"double_zeta": 2.892, "triple_zeta": 2.833, "quadruple_zeta": 2.789}, "triple_over_quadruple_in_%": 1.6}], "against_VASP": {"about": "How close VASP's PAW files can come. These are other runs than those above: r²SCAN without spin and with Fermi smearing of 0.3 eV, for the pair and its atoms, so that both codes treat spin and occupations alike. The values are free energies. VASP had its PBE-made files, a cubic box of 11 Å and the stated cutoff. Its error is against PySCF with all electrons, and includes those of its frozen cores, its overlapping spheres, its cutoff and its box, and that of PySCF's basis. The box's reached 3.5% in tests with Cs, at 3 eV. VASP's error is given as a percentage only where the all-electron repulsion is over 3 eV. A null is a run that didn't converge or finish, as VASP's may not where its spheres overlap far.", "values": [{"distance_Å": 1.2, "all_electrons_eV": 149.6, "VASP_eV": {"W and Bi at 400 eV": 41.33, "W_sv and Bi_d at 400 eV": 109.3, "W_sv_GW and Bi_sv_GW at 900 eV": 160.1}, "error_in_%": {"W and Bi at 400 eV": -72.4, "W_sv and Bi_d at 400 eV": -27.0, "W_sv_GW and Bi_sv_GW at 900 eV": 7.0}}, {"distance_Å": 1.3, "all_electrons_eV": 98.3, "VASP_eV": {"W and Bi at 400 eV": 32.76, "W_sv and Bi_d at 400 eV": 74.75, "W_sv_GW and Bi_sv_GW at 900 eV": 104.0}, "error_in_%": {"W and Bi at 400 eV": -66.7, "W_sv and Bi_d at 400 eV": -24.0, "W_sv_GW and Bi_sv_GW at 900 eV": 5.8}}, {"distance_Å": 1.4, "all_electrons_eV": 64.51, "VASP_eV": {"W and Bi at 400 eV": 25.53, "W_sv and Bi_d at 400 eV": 51.37, "W_sv_GW and Bi_sv_GW at 900 eV": 67.34}, "error_in_%": {"W and Bi at 400 eV": -60.4, "W_sv and Bi_d at 400 eV": -20.4, "W_sv_GW and Bi_sv_GW at 900 eV": 4.4}}, {"distance_Å": 1.5, "all_electrons_eV": 42.12, "VASP_eV": {"W and Bi at 400 eV": 19.31, "W_sv and Bi_d at 400 eV": 35.14, "W_sv_GW and Bi_sv_GW at 900 eV": 43.45}, "error_in_%": {"W and Bi at 400 eV": -54.2, "W_sv and Bi_d at 400 eV": -16.6, "W_sv_GW and Bi_sv_GW at 900 eV": 3.1}}, {"distance_Å": 1.6, "all_electrons_eV": 26.95, "VASP_eV": {"W and Bi at 400 eV": 13.86, "W_sv and Bi_d at 400 eV": 23.48, "W_sv_GW and Bi_sv_GW at 900 eV": 27.62}, "error_in_%": {"W and Bi at 400 eV": -48.6, "W_sv and Bi_d at 400 eV": -12.9, "W_sv_GW and Bi_sv_GW at 900 eV": 2.5}}, {"distance_Å": 1.8, "all_electrons_eV": 8.904, "VASP_eV": {"W and Bi at 400 eV": 4.951, "W_sv and Bi_d at 400 eV": 8.386, "W_sv_GW and Bi_sv_GW at 900 eV": 9.139}, "error_in_%": {"W and Bi at 400 eV": -44.4, "W_sv and Bi_d at 400 eV": -5.8, "W_sv_GW and Bi_sv_GW at 900 eV": 2.6}}, {"distance_Å": 2.0, "all_electrons_eV": 0.414, "VASP_eV": {"W and Bi at 400 eV": -0.694, "W_sv and Bi_d at 400 eV": 0.447, "W_sv_GW and Bi_sv_GW at 900 eV": 0.483}}, {"distance_Å": 2.2, "all_electrons_eV": -3.102, "VASP_eV": {"W and Bi at 400 eV": -3.389, "W_sv and Bi_d at 400 eV": -3.055, "W_sv_GW and Bi_sv_GW at 900 eV": -3.078}}, {"distance_Å": 2.4, "all_electrons_eV": -4.167, "VASP_eV": {"W and Bi at 400 eV": -4.227, "W_sv and Bi_d at 400 eV": -4.132, "W_sv_GW and Bi_sv_GW at 900 eV": -4.151}}]}, "notes_on_the_results": {"doubts": ["At 1.5 Å a coupled-cluster amplitude is over 0.25, so one determinant describes the pair poorly, and MP2 and CCSD(T) are less sure there."]}, "run_times": ["a free atom's levels in PySCF, in r²SCAN and then Hartree–Fock, to choose its frozen core, 2 runs (1 atoms): 11 to 18 s each on 16 vCPUs (AMD EPYC, Intel Xeon).", "all-electron runs of a free atom in PySCF: a search of its configurations in r²SCAN, and then LDA, PBE0, ωB97M-V, Hartree–Fock, MP2 and CCSD(T), 2 runs (1 atoms): 89 to 366 s each on 16 vCPUs (AMD EPYC, Intel Xeon).", "all-electron runs of the pair at each distance in PySCF: a search of its configurations in r²SCAN, and then LDA, PBE0, ωB97M-V, Hartree–Fock, MP2 and CCSD(T) (2 atoms): 19,156 s on 32 vCPUs (Intel Xeon).", "a search of the pair's configurations, in all-electron Hartree–Fock in PySCF (2 atoms): 10,274 s on 32 vCPUs (Intel Xeon).", "all-electron runs of a free atom in PySCF, from each high-spin filling of its s and d orbitals: r²SCAN, LDA, PBE0, ωB97M-V, Hartree–Fock, MP2 and CCSD(T) (1 atoms): 236 s on 16 vCPUs (Intel Xeon).", "all-electron r²SCAN single points without spin in PySCF, of the pair and its atoms (2 atoms): 768 s on 16 vCPUs (AMD EPYC)."]}